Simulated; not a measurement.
{"formula": "Ni3Sn4", "space_group": "R-3m", "property": "relaxed structure and formation energy", "method": {"name": "r²SCAN", "program": "dft", "known_error": "On alloys and other crystals with few anions or none in our tests, it missed measured formation enthalpies by 0.05 eV per atom and volumes by 1.5% on average. Its competing phases and elements may have used one too. Put on one zero, their energies agreed within 0.13 meV per atom in nine of ten, but about one magnetic run in fifty ended in another state."}, "notes": ["A learned potential took the relaxation's first steps, and DFT finished it. No distortion of lower symmetry was looked for, except any that an order of spins or orbitals brings, so the crystal may be unstable against one.", "The values with spin–orbit coupling rest on a further run, with no atom moved. All the others leave it out.", "The hull is built from a list of measured and predicted phases of these elements, in the same method. Most of those were relaxed by a learned potential and then loosely by DFT, which in a few left the potential's cell as it was.", "In our tests the cohesive energies of 22 transition metals missed by 0.4 eV per atom on average, and a compound carries its elements' errors in proportion.", "The states at the Fermi level are averaged over about 0.1 eV.", "A label such as Ni1 counts that element's sites, in the structure's order.", "The formation energy is relative to ferromagnetic fcc Ni and grey Sn.", "r²SCAN puts grey tin, the reference for Sn, about 0.1 eV per atom too far below white tin, the metal (against the real difference in Mehl et al., arXiv:2010.07168). So a metal's formation energy can be about 0.1 eV too high for each Sn atom, as our fit to measured intermetallics also finds, with a wide scatter. That changes its energy above the hull only where elemental Sn is a competing phase."], "structure": {"cell": {"a": 4.1, "c": 26.272}, "sites": [["Ni", "3a", 0, 0, 0], ["Ni", "6c", 0, 0, 0.0951], ["Sn", "6c", 0, 0, 0.2014], ["Sn", "6c", 0, 0, 0.3789]], "relaxed_in": "r²SCAN", "before_relaxation": {"source": "a calculated one from the Alexandria database", "space_group": "R-3m", "cell": {"a": 4.147, "c": 26.543}, "sites": [["Ni", "3a", 0, 0, 0], ["Ni", "6c", 0, 0, 0.0953], ["Sn", "6c", 0, 0, 0.2014], ["Sn", "6c", 0, 0, 0.379]]}}, "values": {"formation_energy_eV_per_atom": -0.168, "energy_above_hull_meV_per_atom": 12, "cohesive_energy_eV_per_atom": 4.02, "band_gap_eV": 0.0, "states_at_fermi_level_per_eV_per_atom": 0.35, "unenhanced_sommerfeld_coefficient_mJ_per_K2_per_mol_of_atoms": 0.83, "density_g_per_cm3": 8.48, "volume_Å3_per_atom": 18.21, "magnetic_order": "none", "formation_energy_with_spin_orbit_eV_per_atom": -0.164, "band_gap_with_spin_orbit_eV": 0.0, "states_at_fermi_level_with_spin_orbit_per_eV_per_atom": 0.35, "dimensions_of_bonding": 3, "is_polar": false, "nearest_neighbours_Å": {"Ni–Ni": 2.5, "Ni–Sn": 2.56}, "neighbours": {"Ni1": "2 Ni at 2.50 Å and 6 Sn at 2.65 Å", "Ni2": "1 Ni at 2.50 Å and 7 Sn (3 at 2.56, 3 at 2.70 and 1 at 2.79 Å)", "Sn1": "4 Ni (3 at 2.56 and 1 at 2.79 Å) and 6 Sn (3 at 2.99 and 3 at 3.28 Å)", "Sn2": "6 Ni (3 at 2.65 and 3 at 2.70 Å) and 6 Sn (3 at 3.28 and 3 at 3.37 Å)"}, "lowest_mixture_of_other_formulas": [{"formula": "NiSn", "space_group": "P6_3/mmc", "share_of_atoms": 0.857, "formation_energy_eV_per_atom": -0.21}, {"formula": "Sn", "share_of_atoms": 0.143}], "energy_above_that_mixture_meV_per_atom": 12}, "measured": ["Measured on Ni3Sn4 (C2/m): band gap 0 eV (metallic, no gap).", "Measured on Ni3Sn4 (C2/m): density 8.65 g/cm³ (298 K).", "Measured on Ni3Sn4 (C2/m): density 8.64 g/cm³.", "Measured on Ni3Sn4 (C2/m): formation enthalpy -177.3 kJ/mol.", "Measured on Ni3Sn4 (phase not stated): formation enthalpy -168 kJ/mol (298 K, nominal composition Ni0.42Sn0.58, tin solution calorimetry).", "Measured on Ni3Sn4 (C2/m): volume 17.86 Å³/atom (diffraction)."], "notes_on_the_results": {"notes": ["Another structure of this formula, a measured one (COD 2106093) in space group C2/m, lies 5 meV per atom below the crystal. That structure has a formation energy of −0.173 eV per atom and 17.7 Å³ per atom, and is listed with 7 atoms in its primitive cell. On its own mesh of k-points, that structure's gap is zero in r²SCAN.", "No lower state came from starting with parallel spins."]}, "run_times": {"relaxation_and_ground_state": ["The learned potential PET-OMat, first guess at the structure, which DFT may not use (7 atoms): 11 s on 4 vCPUs (AMD EPYC).", "r²SCAN single point, 5 runs (7 atoms): from 6 s (100 k-points, spin-polarised) to 12 s (722 k-points) on 4 vCPUs (AMD EPYC), summing to 46 s.", "r²SCAN relaxation (7 atoms, 392 k-points, 6 steps): 23 s on 4 vCPUs (Intel Xeon).", "r²SCAN single point with band energies (7 atoms, 432 k-points, bands at 208 k-points): 6 s on 16 vCPUs (AMD EPYC).", "r²SCAN single point with density of states (7 atoms, 196 k-points, 1,568-point k-mesh for the density of states): 13 s on 4 vCPUs (AMD EPYC).", "r²SCAN+SOC single point with density of states (7 atoms, 196 k-points, 1,568-point k-mesh for the density of states): 36 s on 16 vCPUs (Intel Xeon).", "Together these used 17 vCPU-minutes."]}}